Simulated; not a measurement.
{"series": "Core levels of the products of the adsorption of the disubstituted silanes, SiH2X2, on bare β-Si₃N₄(0001)", "what_changes": "the group X", "about": "These values are gathered from the members' own records, and the series may have further members that aren't given here. A pair of members is compared in the methods that have both. The methods disagree on it if two put it in opposite orders, each by more than any stated margin, and it's otherwise too close to tell if one is within that margin. Signs are counted likewise. A percentage is null where the mean size is within the margin. Agreement between methods doesn't show that they're right.", "quantities": [{"quantity": "Si 2p3/2 binding energy from the clean face's vacuum level, in eV", "methods_and_checks": ["Plane-wave PAW DFT in VASP 6.6.1, as the difference of total energies with and without a core hole, corrected on a surface for the hole's periodic images. Each functional takes the same structure, which r²SCAN+rVV10 in our DFT code relaxed, mostly from a learned potential's proposal. Each element's binding energies are tied to one measured line, so the functionals' agreement on their size shows little, and it's their changes between members that test them. The runs have a frozen core, and on our test molecules r²SCAN's 2p shifts of Al, Si, P and S were on average 6 to 7% larger than all-electron PySCF's, by up to 0.6 eV, and some metals' were off by as large a share or more. A small shift whose initial- and final-state parts nearly cancel can be off by a larger one. A member with unlike atoms of an element gives the sort that its note names. Unless the quantity names an element, that atom can be of another element from one member to the next, as the one that binds comes first. Outside metals each face has its own zero, its vacuum level, so a change of binding energy between faces includes that of their potentials, and spectra wouldn't show it as it stands. Members can differ in their site and coverage, and their own records have the known errors."], "members": [{"member": "SiH2Cl2", "note": "2p3/2 of Si in ClH2Si, bonded to 2 H and Cl, and to N of the surface; its sort is unchecked against measurements", "r²SCAN": 107.77, "HSE06": 107.84, "PBEsol": 107.64}, {"member": "SiH2I2", "note": "2p3/2 of Si in H2ISi, bonded to 2 H and I, and to N of the surface; its sort is unchecked against measurements", "r²SCAN": 107.27, "HSE06": 107.35, "PBEsol": 107.18}, {"member": "SiH2(NEt2)2", "note": "2p3/2 of Si in C8H21N2Si, bonded to H and 2 N, and to N of the surface; its sort is unchecked against measurements", "r²SCAN": 107.53, "HSE06": 107.57, "PBEsol": 107.42}, {"member": "SiH2(NHtBu)2", "note": "2p3/2 of Si in C8H19N2Si, bonded to H and 2 N, and to N of the surface; its sort is unchecked against measurements", "r²SCAN": 107.11, "HSE06": 107.19, "PBEsol": 107.04}], "agreement": {"margin": 0.1, "all methods": {"on_each_member's_sign": {"agree": 4, "disagree": 0}, "on_each_pair's_order": {"agree": 6, "disagree": 0}}, "HSE06 against r²SCAN": {"on_each_member's_sign": {"agree": 4, "disagree": 0}, "on_each_pair's_order": {"agree": 6, "disagree": 0}, "mean_difference": 0.0675, "mean_absolute_difference_as_percent_of_the_mean_size": 0.1, "mean_absolute_difference_in_changes_between_members_as_percent_of_their_mean_size": 5.8}, "PBEsol against r²SCAN": {"on_each_member's_sign": {"agree": 4, "disagree": 0}, "on_each_pair's_order": {"agree": 6, "disagree": 0}, "mean_difference": -0.1, "mean_absolute_difference_as_percent_of_the_mean_size": 0.1, "mean_absolute_difference_in_changes_between_members_as_percent_of_their_mean_size": 8.9}}}, {"quantity": "shift of the named atom's line from the free molecule's, in eV", "methods_and_checks": ["Plane-wave PAW DFT in VASP 6.6.1, as the difference of total energies with and without a core hole, corrected on a surface for the hole's periodic images. Each functional takes the same structure, which r²SCAN+rVV10 in our DFT code relaxed, mostly from a learned potential's proposal. Each element's binding energies are tied to one measured line, so the functionals' agreement on their size shows little, and it's their changes between members that test them. The runs have a frozen core, and on our test molecules r²SCAN's 2p shifts of Al, Si, P and S were on average 6 to 7% larger than all-electron PySCF's, by up to 0.6 eV, and some metals' were off by as large a share or more. A small shift whose initial- and final-state parts nearly cancel can be off by a larger one. A member with unlike atoms of an element gives the sort that its note names. Unless the quantity names an element, that atom can be of another element from one member to the next, as the one that binds comes first. Outside metals each face has its own zero, its vacuum level, so a change of binding energy between faces includes that of their potentials, and spectra wouldn't show it as it stands. Members can differ in their site and coverage, and their own records have the known errors."], "members": [{"member": "SiH2Cl2", "note": "2p3/2 of Si in ClH2Si, bonded to 2 H and Cl, and to N of the surface; counted from free SiH2Cl2's Si bonded to 2 H and 2 Cl; its sort is unchecked against measurements", "r²SCAN": -1.07, "HSE06": -1.05, "PBEsol": -1.09}, {"member": "SiH2I2", "note": "2p3/2 of Si in H2ISi, bonded to 2 H and I, and to N of the surface; counted from free SiH2I2's Si bonded to 2 H and 2 I; its sort is unchecked against measurements", "r²SCAN": -0.76, "HSE06": -0.73, "PBEsol": -0.79}, {"member": "SiH2(NEt2)2", "note": "2p3/2 of Si in C8H21N2Si, bonded to H and 2 N, and to N of the surface; counted from free SiH2(NEt2)2's Si bonded to 2 H and 2 N; its sort is unchecked against measurements", "r²SCAN": 1.41, "HSE06": 1.41, "PBEsol": 1.36}, {"member": "SiH2(NHtBu)2", "note": "2p3/2 of Si in C8H19N2Si, bonded to H and 2 N, and to N of the surface; counted from free SiH2(NHtBu)2's Si bonded to 2 H and 2 N; its sort is unchecked against measurements", "r²SCAN": 0.83, "HSE06": 0.88, "PBEsol": 0.83}], "agreement": {"margin": 0.1, "all methods": {"on_each_member's_sign": {"agree": 4, "disagree": 0}, "on_each_pair's_order": {"agree": 6, "disagree": 0}}, "HSE06 against r²SCAN": {"on_each_member's_sign": {"agree": 4, "disagree": 0}, "on_each_pair's_order": {"agree": 6, "disagree": 0}, "mean_difference": 0.025, "mean_absolute_difference_as_percent_of_the_mean_size": 2.5, "mean_absolute_difference_in_changes_between_members_as_percent_of_their_mean_size": 1.8}, "PBEsol against r²SCAN": {"on_each_member's_sign": {"agree": 4, "disagree": 0}, "on_each_pair's_order": {"agree": 6, "disagree": 0}, "mean_difference": -0.025, "mean_absolute_difference_as_percent_of_the_mean_size": 2.5, "mean_absolute_difference_in_changes_between_members_as_percent_of_their_mean_size": 1.8}}}, {"quantity": "shift from the substrate's own line, of a surface atom that the species has changed, in eV", "methods_and_checks": ["Plane-wave PAW DFT in VASP 6.6.1, as the difference of total energies with and without a core hole, corrected on a surface for the hole's periodic images. Each functional takes the same structure, which r²SCAN+rVV10 in our DFT code relaxed, mostly from a learned potential's proposal. Each element's binding energies are tied to one measured line, so the functionals' agreement on their size shows little, and it's their changes between members that test them. The runs have a frozen core, and on our test molecules r²SCAN's 2p shifts of Al, Si, P and S were on average 6 to 7% larger than all-electron PySCF's, by up to 0.6 eV, and some metals' were off by as large a share or more. A small shift whose initial- and final-state parts nearly cancel can be off by a larger one. A member with unlike atoms of an element gives the sort that its note names. Unless the quantity names an element, that atom can be of another element from one member to the next, as the one that binds comes first. Outside metals each face has its own zero, its vacuum level, so a change of binding energy between faces includes that of their potentials, and spectra wouldn't show it as it stands. Members can differ in their site and coverage, and their own records have the known errors."], "members": [{"member": "SiH2Cl2", "note": "2p3/2 of surface Si bonded to 3 N, and to Cl of the species; the mean of 1 at 0.51 and 1 at 1.15 in r²SCAN; its sort is unchecked against measurements", "r²SCAN": 0.83, "HSE06": 0.88, "PBEsol": 0.79}, {"member": "SiH2I2", "note": "2p3/2 of surface Si bonded to 3 N, and to I of the species; the mean of 1 at 0.23 and 1 at 0.85 in r²SCAN; its sort is unchecked against measurements", "r²SCAN": 0.54, "HSE06": 0.61, "PBEsol": 0.53}, {"member": "SiH2(NEt2)2", "note": "2p3/2 of surface Si bonded to 3 N, and to N of the species; its sort is unchecked against measurements", "r²SCAN": 0.28, "HSE06": 0.33, "PBEsol": 0.27}, {"member": "SiH2(NHtBu)2", "note": "2p3/2 of surface Si bonded to 3 N, and to N of the species; its sort is unchecked against measurements", "r²SCAN": 0.3, "HSE06": 0.33, "PBEsol": 0.29}], "agreement": {"margin": 0.1, "all methods": {"on_each_member's_sign": {"agree": 4, "disagree": 0}, "on_each_pair's_order": {"agree": 5, "disagree": 0, "too_close_to_tell": 1}}, "HSE06 against r²SCAN": {"on_each_member's_sign": {"agree": 4, "disagree": 0}, "on_each_pair's_order": {"agree": 5, "disagree": 0, "too_close_to_tell": 1}, "mean_difference": 0.05, "mean_absolute_difference_as_percent_of_the_mean_size": 10.3, "mean_absolute_difference_in_changes_between_members_as_percent_of_their_mean_size": 6.3}, "PBEsol against r²SCAN": {"on_each_member's_sign": {"agree": 4, "disagree": 0}, "on_each_pair's_order": {"agree": 5, "disagree": 0, "too_close_to_tell": 1}, "mean_difference": -0.0175, "mean_absolute_difference_as_percent_of_the_mean_size": 3.6, "mean_absolute_difference_in_changes_between_members_as_percent_of_their_mean_size": 4.8}}}, {"quantity": "N 1s binding energy from the clean face's vacuum level, in eV", "methods_and_checks": ["Plane-wave PAW DFT in VASP 6.6.1, as the difference of total energies with and without a core hole, corrected on a surface for the hole's periodic images. Each functional takes the same structure, which r²SCAN+rVV10 in our DFT code relaxed, mostly from a learned potential's proposal. Each element's binding energies are tied to one measured line, so the functionals' agreement on their size shows little, and it's their changes between members that test them. The runs have a frozen core, and on our test molecules r²SCAN's 2p shifts of Al, Si, P and S were on average 6 to 7% larger than all-electron PySCF's, by up to 0.6 eV, and some metals' were off by as large a share or more. A small shift whose initial- and final-state parts nearly cancel can be off by a larger one. A member with unlike atoms of an element gives the sort that its note names. Unless the quantity names an element, that atom can be of another element from one member to the next, as the one that binds comes first. Outside metals each face has its own zero, its vacuum level, so a change of binding energy between faces includes that of their potentials, and spectra wouldn't show it as it stands. Members can differ in their site and coverage, and their own records have the known errors."], "members": [{"member": "SiH2(NEt2)2", "note": "1s of N in C8H21N2Si, bonded to 2 C and Si, and to Si of the surface; its sort is unchecked against measurements", "r²SCAN": 405.9, "HSE06": 405.99, "PBEsol": 405.99}, {"member": "SiH2(NHtBu)2", "note": "1s of N in C8H19N2Si, bonded to C and Si, and to Si of the surface; the mean of 1 at 403.00 and 1 at 403.30 in r²SCAN; its sort is unchecked against measurements", "r²SCAN": 403.15, "HSE06": 403.2, "PBEsol": 403.33}], "agreement": {"margin": 0.1, "all methods": {"on_each_member's_sign": {"agree": 2, "disagree": 0}, "on_each_pair's_order": {"agree": 1, "disagree": 0}}, "HSE06 against r²SCAN": {"on_each_member's_sign": {"agree": 2, "disagree": 0}, "on_each_pair's_order": {"agree": 1, "disagree": 0}, "mean_difference": 0.07, "mean_absolute_difference_as_percent_of_the_mean_size": 0.0, "mean_absolute_difference_in_changes_between_members_as_percent_of_their_mean_size": 1.5}, "PBEsol against r²SCAN": {"on_each_member's_sign": {"agree": 2, "disagree": 0}, "on_each_pair's_order": {"agree": 1, "disagree": 0}, "mean_difference": 0.135, "mean_absolute_difference_as_percent_of_the_mean_size": 0.0, "mean_absolute_difference_in_changes_between_members_as_percent_of_their_mean_size": 3.3}}}, {"quantity": "C 1s binding energy from the clean face's vacuum level, in eV", "methods_and_checks": ["Plane-wave PAW DFT in VASP 6.6.1, as the difference of total energies with and without a core hole, corrected on a surface for the hole's periodic images. Each functional takes the same structure, which r²SCAN+rVV10 in our DFT code relaxed, mostly from a learned potential's proposal. Each element's binding energies are tied to one measured line, so the functionals' agreement on their size shows little, and it's their changes between members that test them. The runs have a frozen core, and on our test molecules r²SCAN's 2p shifts of Al, Si, P and S were on average 6 to 7% larger than all-electron PySCF's, by up to 0.6 eV, and some metals' were off by as large a share or more. A small shift whose initial- and final-state parts nearly cancel can be off by a larger one. A member with unlike atoms of an element gives the sort that its note names. Unless the quantity names an element, that atom can be of another element from one member to the next, as the one that binds comes first. Outside metals each face has its own zero, its vacuum level, so a change of binding energy between faces includes that of their potentials, and spectra wouldn't show it as it stands. Members can differ in their site and coverage, and their own records have the known errors."], "members": [{"member": "SiH2(NEt2)2", "note": "1s of C in C8H21N2Si, bonded to 2 H, C and N; its sort is unchecked against measurements", "r²SCAN": 291.79, "HSE06": 291.82, "PBEsol": 291.76}, {"member": "SiH2(NHtBu)2", "note": "1s of C in C8H19N2Si, bonded to N and 3 C; its sort is unchecked against measurements", "r²SCAN": 291.5, "HSE06": 291.57, "PBEsol": 291.61}], "agreement": {"margin": 0.1, "all methods": {"on_each_member's_sign": {"agree": 2, "disagree": 0}, "on_each_pair's_order": {"agree": 1, "disagree": 0}}, "HSE06 against r²SCAN": {"on_each_member's_sign": {"agree": 2, "disagree": 0}, "on_each_pair's_order": {"agree": 1, "disagree": 0}, "mean_difference": 0.05, "mean_absolute_difference_as_percent_of_the_mean_size": 0.0, "mean_absolute_difference_in_changes_between_members_as_percent_of_their_mean_size": 13.8}, "PBEsol against r²SCAN": {"on_each_member's_sign": {"agree": 2, "disagree": 0}, "on_each_pair's_order": {"agree": 1, "disagree": 0}, "mean_difference": 0.04, "mean_absolute_difference_as_percent_of_the_mean_size": 0.0, "mean_absolute_difference_in_changes_between_members_as_percent_of_their_mean_size": 48.3}}}]}